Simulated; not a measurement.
{"formula": "RbCuPdF5", "space_group": "Imma", "property": "Bader charges", "method": {"name": "r²SCAN+U (U = 3 eV on Cu), with Bader's analysis of the density", "program": "our DFT code", "known_error": "In our tests on over 100 crystals, our DFT code's and VASP's mean charges of an element differed by 0.01 e in the median, and by about 0.3 e at most, in perchlorates, where our DFT code's match a calculation with all the electrons."}, "notes": ["A Bader charge is not an oxidation state: in a salt it's usually smaller, and in an alloy it also counts how the atoms share the space.", "Our own script averages the atoms' charges, and gives any maximum of the density on a bond between two like atoms of a non-metal or metalloid to those atoms.", "The remaining notes are on the crystal's structure and ground state.", "In our tests on five chlorides and bromides, the gap in r²SCAN with a U was up to 1.5 eV too narrow. We have tested no fluoride, whose gap may be several eV too narrow.", "r²SCAN+U can choose the wrong magnetic order, or give one to a crystal that really has none.", "Where Cu is beyond divalent, the gap and the moments can be false: r²SCAN with a U gave both to LaCuO₃, whose films are paramagnetic metals (Wang et al., arXiv:2504.07369, 2025)."], "values": {"mean_charges_e": {"Rb": 0.93, "Cu": 1.47, "Pd": 1.1, "F": -0.7}, "mean_basin_volumes_Å3": {"Rb": 25.2, "Cu": 8.7, "Pd": 16.9, "F": 14.0}}, "structure": {"cell": {"a": 6.327, "b": 7.243, "c": 10.837}, "sites": [["Rb", "4e", 0, 0.25, 0.5829], ["Cu", "4a", 0, 0, 0], ["Pd", "4c", 0.25, 0.25, 0.25], ["F", "4e", 0, 0.25, 0.9416], ["F", "16j", 0.2457, 0.0587, 0.1205]], "relaxed_in": "r²SCAN+U (U = 3 eV on Cu)", "starting_structure": "a calculated one from the Materials Cloud three-dimensional crystals database, as copied in the data set Massive Atomic Diversity"}, "ground_state": {"method": "r²SCAN+U", "program": "our DFT code", "energy_above_hull_meV_per_atom": 14, "magnetic_order": "antiferromagnetic"}, "notes_on_the_results": {"notes": ["The basins leave out 3% of the cell, where the density is under 0.001 electrons per bohr³."]}, "run_times": {"this_property": ["Our DFT code, r²SCAN+U single point with Bader charges (16 atoms, 144 k-points, spin-polarised): 31 s on 16 vCPUs (AMD EPYC)."]}}